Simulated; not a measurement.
{"formula": "LiCdPO4", "space_group": "Pna2_1", "property": "Bader charges", "method": {"name": "r²SCAN, with Bader's analysis of the density", "program": "our DFT code", "known_error": "In our tests on over 100 crystals, our DFT code's and VASP's mean charges of an element differed by 0.01 e in the median, and by about 0.3 e at most, in perchlorates, where our DFT code's match a calculation with all the electrons."}, "notes": ["A Bader charge is not an oxidation state: in a salt it's usually smaller, and in an alloy it also counts how the atoms share the space.", "Our own script averages the atoms' charges, and gives any maximum of the density on a bond between two like atoms of a non-metal or metalloid to those atoms.", "The remaining notes are on the crystal's structure and ground state.", "The gap in r²SCAN is typically 20 to 30% too narrow, by our tests."], "structure": {"cell": {"a": 10.711, "b": 4.8, "c": 6.305}, "sites": [["Li", "4a", 0.0066, 0.0278, 0], ["Cd", "4a", 0.2166, 0.5489, 0.2638], ["P", "4a", 0.0874, 0.6082, 0.7682], ["O", "4a", 0.0462, 0.2706, 0.2658], ["O", "4a", 0.0917, 0.291, 0.7742], ["O", "4a", 0.1541, 0.7445, 0.9621], ["O", "4a", 0.1542, 0.7349, 0.5707]], "relaxed_in": "r²SCAN", "starting_structure": "a measured one from the Crystallography Open Database"}, "values": {"mean_charges_e": {"Li": 0.91, "Cd": 1.43, "P": 3.85, "O": -1.55}, "mean_basin_volumes_Å3": {"Li": 3.2, "Cd": 14.7, "P": 2.8, "O": 15.1}}, "ground_state": {"method": "r²SCAN", "program": "our DFT code", "energy_above_hull_meV_per_atom": 0, "magnetic_order": "none"}, "run_times": {"this_property": ["Our DFT code, r²SCAN single point with Bader charges (28 atoms, 120 k-points): 22 s on 16 vCPUs (AMD EPYC)."]}}